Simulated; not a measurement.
{"formula": "BiFeO3", "space_group": "R3m", "property": "core-level binding energy in X-ray photoemission", "of": {"line": "Bi 4f7/2"}, "method": {"name": "HSE06 without the valence electrons' spin–orbit coupling, with a core electron taken out of one atom in a supercell of 80 atoms, and the valence electrons relaxed (ΔSCF)", "program": "dft", "known_error": "In our tests without moments, this calculation in HSE06 put 15 measured lines of elements past Ti too low by 0.4 to 2.8 eV, so only differences between one element's crystals should be set against measurements."}, "notes": ["The spins were started in the crystal's antiferromagnetic order, but without its U.", "Counted from the valence band's top, an energy tells as much of that top as of the atom's charge, and a spectrum that is counted from the Fermi level would lie higher.", "The energies are the calculation's own, with no measured line to set their scale. In the supercell, the DFT code's search for a lower state of the electrons was off. Satellites, vibrations and surfaces are left out.", "The remaining notes are on the crystal's structure and ground state.", "A real form can lie above another if it is made at high pressure or temperature. DFT can also misrank two forms, as r²SCAN puts rutile above anatase, and hcp Co above bcc.", "In our tests on oxides, the gap in r²SCAN with a U missed measured ones by 0.5 eV on average, and was about as often too wide as too narrow.", "r²SCAN+U can choose the wrong magnetic order, or give one to a crystal that really has none."], "structure": {"cell": {"a": 5.625, "c": 7.113}, "sites": [["Bi", "3a", 0, 0, 0], ["Fe", "3a", 0, 0, 0.4245], ["O", "9b", 0.1575, 0.8425, 0.2181]], "relaxed_in": "r²SCAN+U (U = 2.5 eV on Fe)", "starting_structure": "a calculated one from the Materials Project"}, "values": {"binding_energy_from_the_valence_band_top_eV": 155.28, "counted_from": "the valence band's top"}, "ground_state": {"method": "r²SCAN+U", "program": "dft", "energy_above_hull_meV_per_atom": 23, "magnetic_order": "antiferromagnetic"}, "notes_on_the_results": {"notes": ["The same calculation in plain r²SCAN gives 157.60 eV. Part of that difference is the core's own, and alike in all of the element's crystals.", "The hole leaves the supercell charged. The DFT code adds 0.28 eV for its periodic images, with the electrons' permittivity of 6.8 to 7.7 that it gives in PBEsol+U.", "The remaining notes are on the crystal's structure and ground state.", "Another structure of this formula, a measured one (COD 2102909) in space group R3c, lies 20 meV per atom below the crystal."]}, "run_times": {"this_property": ["HSE06 single point (10 atoms, 32 k-points, spin-polarised): 15 s on 16 vCPUs (AMD EPYC).", "PBEsol+U DFPT permittivity and Born charges with their ground state (10 atoms, 5×5×5 k-mesh, 6×6×6 k-mesh for the field's response in a reduced basis, spin-polarised): 2.4 min on 16 vCPUs (AMD EPYC).", "pydefect, image-charge correction: 3 s on 4 vCPUs (Intel Xeon).", "HSE06 ΔSCF core-level binding energy from a ground state and a core-hole run (80 atoms, 4 k-points, spin-polarised): 12 min on 32 vCPUs (AMD EPYC).", "r²SCAN+U single point (10 atoms, 32 k-points, spin-polarised): 7 s on 4 vCPUs (AMD EPYC).", "r²SCAN single point (10 atoms, 32 k-points, spin-polarised): 5 s on 4 vCPUs (AMD EPYC).", "r²SCAN ΔSCF core-level binding energy from a ground state and a core-hole run (80 atoms, 4 k-points, spin-polarised): 81 s on 16 vCPUs (AMD EPYC).", "Together these used 7.7 vCPU-hours."]}}